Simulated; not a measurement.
{"formula": "Cu3In2GaSe6", "space_group": "C2", "property": "band gap", "method": {"name": "HSE06, without phonons or spin–orbit coupling, but for the values that name the coupling", "program": "dft", "known_error": "In our tests on 80 compounds of Cu or Ag, HSE06 missed the measured gap by 0.35 eV on average, and was usually too narrow."}, "notes": ["The change that spin–orbit coupling makes to the gap is from HSE06 made self-consistent with it."], "values": {"band_gap_eV": 0.95, "gap_type": "direct", "valence_top_at": "Γ", "conduction_bottom_at": "Γ", "least_direct_gap_eV": 0.95, "band_gap_with_spin_orbit_eV": 0.87, "least_direct_gap_with_spin_orbit_eV": 0.87}, "structure": {"cell": {"a": 8.107, "b": 11.491, "c": 12.828, "beta": 108.41}, "sites": [["Cu", "2a", 0, 0, 0], ["Cu", "2b", 0, 0.2508, 0.5], ["Cu", "4c", 0.1661, 0.502, 0.3288], ["Cu", "4c", 0.1717, 0.7517, 0.8412], ["In", "2a", 0, 0.501, 0], ["In", "2b", 0, 0.7516, 0.5], ["In", "4c", 0.1656, 1.0014, 0.3295], ["Ga", "4c", 0.1659, 0.2509, 0.8318], ["Se", "4c", 0.0745, 0.6287, 0.6802], ["Se", "4c", 0.0765, 0.8686, 0.1552], ["Se", "4c", 0.089, 0.3692, 0.1752], ["Se", "4c", 0.0968, 0.1321, 0.6652], ["Se", "4c", 0.2306, 0.3798, 0.4897], ["Se", "4c", 0.2326, 0.1303, -0.0034]], "relaxed_in": "r²SCAN", "starting_structure": "a calculated one from the Materials Project"}, "ground_state": {"method": "r²SCAN", "program": "dft", "energy_above_hull_meV_per_atom": 4, "band_gap_eV": 0.2, "magnetic_order": "none"}, "run_times": {"this_property": ["HSE06 single point with band energies, 2 runs (24 atoms, 30 k-points): 76 s (bands at 5 k-points) and 1.8 min (bands at 3 k-points) on 32 vCPUs (AMD EPYC).", "HSE06 single point with band energies, 2 runs (24 atoms, 9 k-points): 77 s (bands at 4 k-points) and 78 s (bands at 5 k-points) on 16 vCPUs (AMD EPYC).", "HSE06 single point (24 atoms, 30 k-points): 11 min on 32 vCPUs (Intel Xeon).", "HSE06 single point (24 atoms, 9 k-points): 87 s on 16 vCPUs (AMD EPYC).", "r²SCAN+SOC single point with band energies (24 atoms, 24 k-points, with a search for the band edges over many further k-points): 94 s on 16 vCPUs (AMD EPYC).", "HSE06+SOC single point (24 atoms, 9 k-points): 3.5 min on 32 vCPUs (Intel Xeon).", "HSE06+SOC single point with band energies (24 atoms, 9 k-points, bands at 5 k-points): 42 min on 8 vCPUs (AMD EPYC).", "Together these used 17 vCPU-hours."]}}